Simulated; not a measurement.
{"series": "P in place of the Si on the dangling bonds in a stack of HfO₂/SiO₂ on Si(001)", "what_changes": "the site", "about": "These values are gathered from the members' own records, and the series may have further members that aren't given here. A pair of members is compared in the methods that have both. The methods disagree on it if two put it in opposite orders, each by more than any stated margin, and it's otherwise too close to tell if one is within that margin. Signs are counted likewise. A percentage is null where the mean size is within the margin. Agreement between methods doesn't show that they're right.", "quantities": [{"quantity": "the energy that passivation takes up, in eV, with atoms exchanged with their elements and the Fermi level at mid-gap in Si", "methods_and_checks": ["Plane-wave PAW DFT, with waves that fade out about a cutoff of 510 eV and end at 561, the one k-point (¼, ¼, ¼) and 0.01 eV of Gaussian smearing. The meta-GGA r²SCAN and the screened hybrid HSE06 each relaxed all the atoms, at a fixed lattice. The learned potential PET-MAD proposed the forms. Each defect is in its lowest held charge, and a group such as OH is whole unless a note says otherwise. A layer's band edges are calculated apart, in the same functional on a k-mesh, and lined up by the potential at its inner atoms. They are the bulk material's, and lack a thin layer's confinement, though a monolayer's are those of the lone sheet. A crystal's have r²SCAN's shift from spin–orbit coupling, which nothing else has, and a glass's lie in the tails of its bands. Against 10 measured activation energies of H₂'s reaction with dangling bonds and of the H's loss, with zero-point terms, HSE06 was 0.35 eV off on average (16% of their size). That missed our marks, but beat predicting no change between like cases. The others' mean misses were: HISS 0.36 eV (17%), r²SCAN 0.39 eV (18%). At the Si and Ge of a channel, its barriers counted from H₂ in the gas were on average 0.33 eV too low (21%), and its energies to free an H atom 0.48 eV too high (18%). Some of the measured barriers count from H₂ dissolved in the oxide, which could move that first error by 0.1 eV (6%) either way. Those are all in Si, SiGe, SiC or SiO₂, and no other material's, passivant's or step's energy was checked. r²SCAN's anharmonic X–H stretches were on average 2.6% from 12 measured ones, some of them on free surfaces. That failed our check, as it did no better between like cases than predicting no change. Against 10 measured levels of dangling bonds at Si and SiC under SiO₂, HSE06 was 0.58 eV off on average (28% of the gap). That failed our check, as it did no better between like cases than predicting no change. On Si its +1/0 levels were on average 0.31 eV too low (28%), and its 0/−1 levels 0.13 eV too high (12%). On SiC those of a C adatom over a second-layer C, which may not be the measured centre, were 2.01 eV too high (62%). Against 46 measured levels of main-group defects in bulk crystals, placed in the middle of such stacks' channels, HSE06 gave a value for 43, and was 0.13 eV off on average (7% of the gap). That missed our marks, but beat predicting no change between like cases. Against 24 measured levels of transition metals placed likewise, HSE06 was 0.18 eV off on average (13% of the gap). That passed our check. Against 9 measured levels in insulators, which are less surely assigned, HSE06 gave a value for 7, and was 0.54 eV off on average (8% of the insulator's calculated gap), mostly too low. That missed our marks, but beat predicting no change between like cases. Against 36 measured valence offsets at insulators, HSE06 was 0.73 eV off on average (36% of their size), mostly too low. That missed our marks, but beat predicting no change between like cases. HSE06's isotropic hyperfine couplings were a median of 22% from 9 measured ones. That missed our marks, but beat predicting no change between like cases. For HfO₂/SiO₂ on Si(001), the HSE06 barrier for holes from Si into amorphous SiO₂, as a mean over its interfaces, is 0.61 eV (14%) under the median of 4 laboratories' measurements. For HfO₂/SiO₂ on Si(001), the HSE06 barrier for holes from amorphous HfO₂ into amorphous SiO₂, as a mean over its interfaces, is 0.54 eV (53%) under the median of 2 laboratories' measurements. For HfO₂/SiO₂ on Si(001), the HSE06 barrier for electrons from the valence edge of Si into amorphous SiO₂, as a mean over its interfaces, is 0.63 eV (15%) under the median of 2 laboratories' measurements. "], "members": [{"member": "a dangling bond on Si, backed by two Si and one O, at H102, 0.6 Å into the Si from interface 1, the upper (001) face of Si under SiO₂", "HSE06": -0.37, "HISS": -0.36, "r²SCAN": -0.27}, {"member": "a dangling bond on Si, backed by two Si and one O, at H114, 0.5 Å into the Si from interface 4, the lower (001) face of Si under SiO₂", "HSE06": -0.43, "HISS": -0.4, "r²SCAN": -0.33}], "agreement": {"margin": 0.05, "all methods": {"on_each_member's_sign": {"agree": 2, "disagree": 0}, "on_each_pair's_order": {"agree": 0, "disagree": 0, "too_close_to_tell": 1}}, "HISS against HSE06": {"on_each_member's_sign": {"agree": 2, "disagree": 0}, "on_each_pair's_order": {"agree": 0, "disagree": 0, "too_close_to_tell": 1}, "mean_difference": 0.02, "mean_absolute_difference_as_percent_of_the_mean_size": 5.0, "mean_absolute_difference_in_changes_between_members_as_percent_of_their_mean_size": 33.3}, "r²SCAN against HSE06": {"on_each_member's_sign": {"agree": 2, "disagree": 0}, "on_each_pair's_order": {"agree": 1, "disagree": 0}, "mean_difference": 0.1, "mean_absolute_difference_as_percent_of_the_mean_size": 25.0, "mean_absolute_difference_in_changes_between_members_as_percent_of_their_mean_size": 0.0}}}]}